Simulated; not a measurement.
{"formula": "LaVO4", "space_group": "P2_1/c", "property": "the optical frequencies, with the atoms that move in each", "method": {"name": "lattice dynamics at Γ, starting from the crystal as relaxed in HSE06+D3", "program": "our DFT code", "run_in": "HSE06+D3", "as_run": ["Our DFT code calculated the vibrations at Γ by perturbation theory in HSE06+D3, for the relaxed crystal. The force constants come from a coarser k-mesh than usual, and are corrected by the change that r²SCAN shows between the two."], "in_general": "The harmonic frequencies at the zone centre of the primitive cell are calculated in the ground state's own method and magnetic order, for a metal or an insulator. They leave out the longitudinal shift, anharmonicity and the rest of the zone, so they can't show that a crystal is stable. Against 15 or more crystals' measurements, r²SCAN's and HSE06's highest frequency was typically 2 or 3% off, more if soft. Our DFT code gives the force constants, or VASP the forces on displaced atoms, from which our own scripts take them. The scripts impose the crystal's symmetry and the acoustic sum rule, and find the modes."}, "notes": ["Our DFT code calculated the vibrations at Γ by perturbation theory in HSE06+D3, for the relaxed crystal. The force constants come from a coarser k-mesh than usual, and are corrected by the change that r²SCAN shows between the two."], "values": {"lowest_optical_vibration_at_Γ_in_cm⁻¹": 68, "highest_vibration_at_Γ_without_the_longitudinal_shift_in_cm⁻¹": 933}, "structure": {"cell": {"a": 6.655, "b": 7.212, "c": 8.313, "beta": 125.77}, "sites": [["La", "4e", 0.1742, 0.1568, 0.2773], ["V", "4e", 0.315, 0.6652, 0.1994], ["O", "4e", 0.1124, 0.6557, 0.6142], ["O", "4e", 0.1831, 0.0014, 0.7552], ["O", "4e", 0.3423, 0.6062, 0.0178], ["O", "4e", 0.3893, 0.2203, 0.1178]], "relaxed_in": "HSE06+D3", "starting_structure": "a measured one from the Crystallography Open Database"}, "notes_on_the_results": {"notes": ["Optical vibrations at Γ in cm⁻¹, each with the element that has the largest share of its kinetic energy: 68 (70% La), 75 (76% La), 82 (76% La), 93 (72% La), 96 (61% La), 103 (53% O), 109 (78% La), 109 (84% La), 123 (77% La), 127 (66% O), 132 (73% La), 136 (63% O), 141 (68% O), 151 (56% O), 162 (70% O), 162 (92% O), 162 (56% O), 164 (46% O), 174 (36% O), 176 (46% La), 178 (40% V), 197 (48% O), 198 (77% O), 206 (81% O), 213 (53% O), 231 (85% O), 237 (83% O), 238 (76% O), 240 (75% O), 249 (73% O), 263 (80% O), 265 (97% O), 267 (93% O), 301 (88% O), 306 (92% O), 313 (80% O), 320 (94% O), 338 (84% O), 343 (94% O), 362 (97% O), 371 (88% O), 382 (95% O), 383 (96% O), 401 (95% O), 408 (89% O), 409 (87% O), 416 (90% O), 439 (79% O), 444 (94% O), 448 (72% O), 454 (77% O), 456 (95% O), 497 (81% O), 799 (65% O), 804 (64% O), 804 (66% O), 824 (65% O), 826 (64% O), 828 (67% O), 849 (68% O), 856 (71% O), 872 (69% O), 880 (74% O), 883 (68% O), 903 (82% O), 908 (99% O), 921 (90% O), 922 (99% O), 933 (84% O). In a polar crystal these are the transverse frequencies.", "Each element's frequency in cm⁻¹, if one of its atoms moved in every primitive cell, all in step, with the other atoms held, as a root mean square over sites and directions: La 135, V 533 and O 510. The root mean square of all the frequencies at Γ, with the three acoustic ones as zero, is 473 cm⁻¹."]}, "run_times": {"this_calculation": ["Our DFT code, HSE06+D3 DFPT Γ-point phonons with their ground state (24 atoms, 12 k-points): 6.4 min on 16 vCPUs (AMD EPYC).", "Our DFT code, r²SCAN DFPT Γ-point phonons with their ground state, 2 runs (24 atoms): 25 s (12 k-points) and 55 s (36 k-points) on 16 vCPUs (AMD EPYC).", "Together these used 2.1 vCPU-hours."]}}